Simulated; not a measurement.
{"formula": "LaRh2IrAl4", "space_group": "R-3m", "property": "relaxed structure and formation energy", "method": {"name": "r²SCAN", "program": "dft", "known_error": "On alloys and other crystals with few anions or none in our tests, it missed measured formation enthalpies by 0.05 eV per atom and volumes by 1.5% on average. Its competing phases and elements may have used any of our builds. Put on one zero, their energies agreed within 0.13 meV per atom in nine of ten, but about one magnetic run in fifty ended in another state."}, "notes": ["A learned potential took the relaxation's first steps, and DFT finished it. No distortion of lower symmetry was looked for, except any that an order of spins or orbitals brings, so the crystal may be unstable against one.", "The values with spin–orbit coupling rest on a further run, with no atom moved. All the others leave it out.", "The hull is built from a list of measured and predicted phases of these elements, in the same method. Most of those were relaxed by a learned potential and then loosely by DFT, which in a few left the potential's cell as it was.", "In our tests the cohesive energies of 22 transition metals missed by 0.4 eV per atom on average, and a compound carries its elements' errors in proportion.", "The states at the Fermi level are averaged over about 0.1 eV.", "A label such as Al1 counts that element's sites, in the structure's order.", "The formation energy is relative to double hcp La, fcc Rh, fcc Ir and fcc Al.", "Our list of phases has no other structure of this formula, so none was compared."], "structure": {"cell": {"a": 4.197, "c": 27.541}, "sites": [["La", "3a", 0, 0, 0], ["Rh", "6c", 0, 0, 0.2302], ["Ir", "3b", 0, 0, 0.5], ["Al", "6c", 0, 0, 0.1341], ["Al", "6c", 0, 0, 0.4095]], "relaxed_in": "r²SCAN", "before_relaxation": {"source": "a calculated one from the Alexandria database", "space_group": "R-3m", "cell": {"a": 4.23, "c": 27.411}, "sites": [["La", "3a", 0, 0, 0], ["Rh", "6c", 0, 0, 0.2312], ["Ir", "3b", 0, 0, 0.5], ["Al", "6c", 0, 0, 0.1338], ["Al", "6c", 0, 0, 0.4081]]}}, "values": {"formation_energy_eV_per_atom": -0.921, "energy_above_hull_meV_per_atom": 98, "cohesive_energy_eV_per_atom": 5.46, "band_gap_eV": 0.0, "states_at_fermi_level_per_eV_per_atom": 0.35, "unenhanced_sommerfeld_coefficient_mJ_per_K2_per_mol_of_atoms": 0.81, "density_g_per_cm3": 7.64, "volume_Å3_per_atom": 17.51, "magnetic_order": "none", "formation_energy_with_spin_orbit_eV_per_atom": -0.913, "band_gap_with_spin_orbit_eV": 0.0, "states_at_fermi_level_with_spin_orbit_per_eV_per_atom": 0.35, "dimensions_of_bonding": 3, "is_polar": false, "nearest_neighbours_Å": {"Ir–Al": 2.49, "Rh–Al": 2.53, "La–Al": 3.2}, "neighbours": {"La": "6 Al at 3.20 Å [octahedron, angles 82 to 98°]", "Rh": "7 Al (3 at 2.53, 3 at 2.57 and 1 at 2.65 Å) and 3 Ir at 2.99 Å", "Ir": "8 Al (2 at 2.49 and 6 at 2.58 Å) and 6 Rh at 2.99 Å", "Al1": "4 Rh (3 at 2.57 and 1 at 2.65 Å), 3 Ir at 2.58 Å and 6 Al (3 at 2.90 and 3 at 3.02 Å)", "Al2": "1 Ir at 2.49 Å, 3 Rh at 2.53 Å, 3 Al at 2.90 Å and 3 La at 3.20 Å"}, "shortest_distances_of_other_pairs_Å": {"La–Rh": 3.73}, "lowest_mixture_of_other_formulas": [{"formula": "RhAl", "space_group": "Pm-3m", "share_of_atoms": 0.5, "formation_energy_eV_per_atom": -1.167, "structure_is_from": "the Materials Project"}, {"formula": "LaIrAl2", "space_group": "Cmcm", "share_of_atoms": 0.5, "formation_energy_eV_per_atom": -0.871, "structure_is_by_analogy": true}], "energy_above_that_mixture_meV_per_atom": 98}, "notes_on_the_results": {"notes": ["No lower state came from starting with parallel or opposed spins."]}, "run_times": {"relaxation_and_ground_state": ["The learned potential PET-MAD, first guess at the structure, which DFT may not use (8 atoms): 14 s on 4 vCPUs (AMD EPYC).", "r²SCAN single point, 7 runs (8 atoms): from 8 s (338 k-points, light settings) to 21 s (338 k-points, spin-polarised, light settings) on 4 vCPUs, summing to 98 s.", "r²SCAN single point, 3 runs (16 atoms, spin-polarised, light settings): from 9 s (169 k-points) to 17 s (196 k-points) on 16 vCPUs, summing to 38 s.", "r²SCAN relaxation (8 atoms, 338 k-points, 5 steps): 7 s on 16 vCPUs (Intel Xeon).", "r²SCAN single point with band energies (8 atoms, 392 k-points, bands at 180 k-points): 6 s on 16 vCPUs (Intel Xeon).", "r²SCAN single point with density of states (8 atoms, 196 k-points, 1,568-point k-mesh for the density of states): 10 s on 4 vCPUs (AMD EPYC).", "r²SCAN+SOC single point with density of states (8 atoms, 196 k-points, 1,568-point k-mesh for the density of states): 17 s on 16 vCPUs (Intel Xeon).", "Together these used 26 vCPU-minutes."]}}